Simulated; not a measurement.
{"formula": "Ba3ScHf2O9", "space_group": "P-3m1", "property": "Bader charges", "method": {"name": "r²SCAN, with Bader's analysis of the density", "program": "our DFT code", "known_error": "In our tests on over 100 crystals, our DFT code's and VASP's mean charges of an element differed by 0.01 e in the median, and by about 0.3 e at most, in perchlorates, where our DFT code's match a calculation with all the electrons."}, "notes": ["A Bader charge is not an oxidation state: in a salt it's usually smaller, and in an alloy it also counts how the atoms share the space.", "Our own script averages the atoms' charges, and gives any maximum of the density on a bond between two like atoms of a non-metal or metalloid to those atoms.", "Electrons between the atoms, as in an electride, count as an atom's unless the density has a maximum there.", "The values leave out spin–orbit coupling.", "The remaining notes are on the crystal's structure and ground state.", "r²SCAN can give a metal moments that are too large, or that the real one lacks, and can choose the wrong order."], "caution": "The crystal's structure or ground state is in some doubt; see the notes after the results.", "values": {"mean_charges_e": {"Ba": 1.58, "Sc": 2.1, "Hf": 2.67, "O": -1.35}, "mean_basin_volumes_Å3": {"Ba": 22.4, "Sc": 8.2, "Hf": 9.7, "O": 13.8}}, "structure": {"cell": {"a": 5.911, "c": 7.249}, "sites": [["Ba", "1a", 0, 0, 0], ["Ba", "2d", "1/3", "2/3", 0.3374], ["Sc", "1b", 0, 0, 0.5], ["Hf", "2d", "1/3", "2/3", 0.8321], ["O", "3e", 0.5, 0, 0], ["O", "6i", 0.1679, 0.8321, 0.6685]], "relaxed_in": "r²SCAN", "starting_structure": "a calculated one from the Alexandria database"}, "ground_state": {"method": "r²SCAN", "program": "our DFT code", "energy_above_hull_meV_per_atom": 32, "magnetic_order": "ferromagnetic", "kind_of_order_is_decided_in_this_method": false}, "notes_on_the_results": {"notes": ["The remaining notes are on the crystal's structure and ground state.", "The magnetic order is undecided, since the lowest states are too close to rank with confidence.", "The ground state's Fermi level lies about 0.2 eV below a gap of about 4.3 eV, with 1 hole between them for every 15 atoms. The crystal's carriers and moments are those of holes in its anions' p bands. A functional without exact exchange spreads such holes too far, and so can a hybrid on the same symmetric structure. A real crystal would probably trap them, on single anions or in bonds between two, and not be a magnetic metal."]}, "run_times": {"this_property": ["Our DFT code, r²SCAN single point with Bader charges (15 atoms, 525 k-points, spin-polarised): 33 s on 16 vCPUs (AMD EPYC)."]}}